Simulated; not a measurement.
{"formula": "Ta5FeRu6", "space_group": "Immm", "property": "magnetic moments under pressure", "method": {"name": "r²SCAN, from cells of slightly less and more volume with the shape and atoms relaxed, at 0 K", "program": "dft", "known_error": "In our tests of r²SCAN on three strongly magnetic metals, the net moment's fall with pressure was within 12% of the measured one in two of them, but three times too small in YFe₂, and in 29 crystals whose d ln m/d ln V was 1 or more, another meta-GGA found no magnetic order in half, and typically differed by a factor of two in the rest."}, "notes": ["The values leave out spin–orbit coupling.", "The remaining notes are on the crystal's structure and ground state.", "r²SCAN puts the magnetic metals Cr, Fe and Co too low in energy beside many of their compounds, so one that has been made can seem unstable, most of all where that element is among its competing phases.", "r²SCAN can give a metal moments that are too large, or that the real one lacks, and can choose the wrong order."], "values": {"log_moment_slope_with_log_volume": 1.46, "hydrostatic_bulk_modulus_GPa": 259}, "structure": {"cell": {"a": 4.286, "b": 6.744, "c": 12.76}, "sites": [["Ta", "2a", 0, 0, 0], ["Ta", "4i", 0, 0, 0.3553], ["Ta", "4j", 0.5, 0, 0.1783], ["Fe", "2d", 0.5, 0, 0.5], ["Ru", "4h", 0, 0.2754, 0.5], ["Ru", "8l", 0, 0.2347, 0.1674]], "relaxed_in": "r²SCAN", "starting_structure": "a calculated one from the Alexandria database"}, "ground_state": {"method": "r²SCAN", "program": "dft", "energy_above_hull_meV_per_atom": 37, "magnetic_order": "antiferromagnetic"}, "notes_on_the_results": {"notes": ["With 2% less and more volume (steps of 0.02 in ln V), and the shape and atoms relaxed, in the same magnetic order, the pressure changes by +5.41 and −4.96 GPa, which is a bulk modulus of 259 GPa. Each 1% of volume changes a by 0.33%, b by 0.33% and c by 0.33%.", "The integral of the spin density's size, which is 0.37 μB per atom, changes by −2.89% when squeezed and by +2.97% when stretched, so d ln m/d ln V is 1.46."]}, "run_times": {"this_property": ["r²SCAN relaxation in a fixed cell, 7 runs (24 atoms, 288 k-points, spin-polarised): from 1.7 min (3 steps) to 4.8 min (4 steps) on 16 vCPUs, summing to 21 min."]}}